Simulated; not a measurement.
{"material": "amorphous SiO₂/largely crystalline HfO₂ with an oxide layer of 75% Li and 25% Ta", "family": "dipole layers between amorphous silica and largely crystalline hafnia", "design": {"dopant": "Ta", "codopant": "Li", "share": 75}, "added_cations_1e14_per_cm2": {"Li": 5.44, "Ta": 1.81}, "method": "Learned potentials made this structure. NEP89 quenched the two films, and PET-MAD relaxed them, and then, with every mass set to 25 u, melted the middle of the stack at 5000 K, held it at 3200 K for 4.5 ps, cooled it to 1400 K in 9 ps and then to 100 K, and relaxed it. r²SCAN at 500 eV (PAW, Γ point, dipole correction) then relaxed it for up to 12 steps, towards 0.12 eV/Å. Atoms tagged 0 stayed where the potentials put them, and those tagged 2 moved as one body. The undoped stacks' and crystalline oxides' values were calculated beforehand in the DFT code, with the same PAW files. A threshold shift is the vacuum step of a blank, which is the same stack with a layer of HfO₂, less this stack's.", "check_against_measurements": "This method missed its check: for six elements, differences between mean shifts were 0.32 V off, where 0.25 was allowed and predicting no change gives 0.44. That supports a large change's direction, and not its size. The other quantities are unchecked. No measured shift was compared for Li.", "limits": "There is no silicon channel, gate metal or fixed charge, and the layer was put at the interface by hand. The potentials have no explicit long-range electrostatics. PET-MAD's energies favour large dipoles more than r²SCAN's do, so it probably exaggerates differences between layers. The slab's free faces can set its gap. The melt's height is fixed by an assumed volume for each oxide, which the added thickness mostly repeats.", "note": "This is one small glass. Its step scatters from glass to glass by 0.6 to 1.2 V, depending on the layer, so only the mean of many is a prediction. A state's shares are as the DFT code divides it among the atoms, and another division would give other shares.", "zero_of_the_shifts": "The blank only adds HfO₂ to HfO₂, which should shift nothing, yet its vacuum step lies 0.26 ± 0.05 V from that of the stack with no layer, for an unknown cause. So the zero of these shifts is unsure by about that much, and those from the blank were mostly more negative than the measured ones.", "threshold_shift_of_all_cells_V": {"mean": -0.899, "standard_error": 0.077, "cells": 127, "mean_from_the_stack_with_no_layer": -0.644}, "r2SCAN": {"vacuum_step_hafnia_less_silica_eV": -0.594, "slab_gap_eV": 4.05, "highest_filled_state_shares": {"O": 0.94, "Si": 0.04, "Hf": 0.01, "Li": 0.01, "Ta": 0.01}, "lowest_empty_state_shares": {"O": 0.4, "Si": 0.0, "Hf": 0.59, "Li": 0.0, "Ta": 0.01}, "threshold_shift_V": -1.302, "largest_force_left_eV_per_angstrom": 0.086, "dopants": {"Li": {"effective_coordination_number": 3.13, "oxygen_bond_angstrom": 1.951, "share_of_its_oxygens_on_Si": 0.76, "share_of_its_oxygens_on_Hf": 0.29}, "Ta": {"effective_coordination_number": 4.83, "oxygen_bond_angstrom": 1.926, "share_of_its_oxygens_on_Si": 0.55, "share_of_its_oxygens_on_Hf": 0.36}}, "Si_O_Si_bridges": 39, "oxygens_on_one_Si": 18, "O_O_bonds": 0}, "structure_from_the_learned_potentials": {"cell_angstrom": [10.5, 10.5, 28.0], "elements": "O O O O Si Si O Si Si Si Si O O Si O O O O Si O O O Si O O O Si Si O Si Si Si Si O O O O Si O O O Si O Si O O O O Si O O O O O O Si Si O Si O O O O O Si O O O O Si O O Hf O O O O O O O O O O O O O O Hf O Hf O Hf O O Hf O O O O O Hf Hf O Hf O O O O O Hf O Hf Hf Hf O Hf O Hf O Hf O O O O O O Hf Hf Hf O Hf O O O Hf Hf Hf O O O O Hf Hf O Li O O Li Ta O O Li O Li Li O O Li Ta O", "tags": "1110011010111111010010010010010001010111011110111000001101001110101001011121111211222112221122121211212122222221122212121212111222121121211211121111111111111111", "positions_angstrom": [[1.613, 2.975, 10.459], [2.861, 6.428, 15.407], [5.695, 1.918, 14.933], [1.158, 9.436, 7.271], [10.282, 9.322, 8.078], [8.586, 7.922, 12.026], [4.129, 1.122, 12.687], [3.871, 9.848, 6.586], [9.616, 1.804, 15.439], [7.702, 5.45, 6.537], [3.844, 0.208, 9.442], [3.887, 6.997, 10.687], [1.222, 5.464, 11.131], [0.057, 5.395, 12.285], [4.0, 8.88, 12.563], [0.501, 5.464, 13.818], [6.388, 6.367, 6.338], [1.904, 8.518, 10.974], [8.786, 3.986, 8.93], [4.925, 8.612, 6.416], [10.261, 4.497, 9.215], [4.45, 1.598, 8.907], [5.206, 7.167, 7.099], [0.696, 0.192, 12.03], [5.641, 7.363, 8.664], [8.546, 9.056, 5.498], [3.036, 7.755, 11.856], [4.771, 2.083, 7.394], [7.656, 3.997, 5.803], [1.269, 4.409, 9.885], [1.164, 9.407, 5.66], [3.706, 4.853, 7.994], [9.131, 0.048, 5.901], [4.803, 4.959, 9.197], [3.899, 6.18, 7.058], [7.9, 3.585, 10.2], [9.299, 10.493, 7.53], [6.43, 5.934, 12.54], [6.215, 0.028, 12.862], [9.4, 7.375, 14.849], [9.624, 7.906, 7.617], [1.255, 9.936, 10.705], [2.33, 6.98, 13.014], [10.49, 10.025, 13.388], [4.918, 10.142, 10.505], [0.422, 7.996, 5.252], [2.456, 0.452, 10.239], [6.436, 6.205, 10.87], [5.141, 6.375, 9.931], [3.931, 3.467, 7.162], [6.352, 2.299, 7.262], [4.395, 0.877, 6.351], [0.125, 0.099, 5.194], [2.744, 9.601, 5.401], [9.59, 6.67, 11.892], [5.63, 1.545, 13.389], [9.46, 7.758, 5.982], [8.009, 8.541, 10.698], [7.792, 2.586, 6.608], [8.871, 6.288, 5.761], [7.572, 4.877, 12.875], [7.283, 7.394, 13.024], [8.799, 1.492, 11.907], [8.246, 1.367, 5.618], [4.79, 10.177, 12.133], [8.867, 2.793, 7.819], [10.102, 0.691, 14.395], [2.251, 5.004, 8.693], [7.91, 5.144, 8.143], [4.218, 7.185, 15.887], [3.472, 9.816, 8.174], [0.088, 9.671, 9.615], [1.883, 2.288, 17.215], [0.306, 5.71, 18.297], [1.525, 9.396, 22.803], [2.82, 4.032, 17.194], [8.479, 9.695, 18.99], [8.332, 4.027, 17.228], [7.142, 5.841, 15.625], [6.768, 5.898, 22.806], [3.187, 9.4, 19.17], [0.606, 2.553, 18.731], [1.84, 7.646, 20.986], [9.583, 9.401, 22.753], [9.579, 5.905, 22.761], [8.736, 1.148, 16.801], [1.056, 9.076, 14.098], [5.62, 0.648, 22.374], [4.37, 4.155, 20.793], [8.212, 5.901, 21.284], [6.255, 2.637, 12.417], [4.514, 7.504, 18.735], [4.37, 0.648, 20.788], [7.096, 4.15, 20.99], [7.013, 5.596, 17.599], [7.094, 0.649, 20.99], [3.092, 6.013, 19.123], [4.326, 5.908, 22.751], [4.904, 6.231, 17.056], [0.69, 0.456, 17.201], [5.624, 4.15, 22.378], [4.48, 0.53, 18.637], [7.094, 7.65, 20.992], [4.244, 4.348, 18.587], [1.843, 0.648, 20.986], [9.622, 0.649, 20.8], [9.582, 2.399, 22.755], [6.769, 9.4, 22.806], [1.84, 4.152, 20.98], [2.958, 9.397, 21.27], [4.327, 9.4, 22.743], [9.852, 0.747, 18.72], [1.838, 9.361, 17.541], [0.377, 0.648, 22.381], [9.621, 4.152, 20.801], [5.62, 7.649, 22.378], [5.426, 7.821, 15.083], [0.378, 4.148, 22.382], [7.486, 9.442, 15.508], [0.375, 7.646, 22.384], [0.444, 9.158, 18.969], [1.524, 5.894, 22.804], [5.679, 9.196, 18.495], [1.525, 2.401, 22.797], [9.901, 3.909, 12.112], [3.558, 2.376, 19.089], [7.007, 2.516, 16.386], [2.96, 5.899, 21.273], [8.21, 9.4, 21.282], [4.327, 2.4, 22.742], [9.672, 4.085, 18.71], [6.768, 2.399, 22.802], [6.185, 1.03, 17.6], [3.175, 0.637, 17.141], [8.212, 2.399, 21.28], [9.849, 7.462, 18.46], [2.959, 2.401, 21.268], [5.83, 3.793, 17.468], [8.576, 2.308, 19.232], [9.622, 7.646, 20.8], [5.749, 5.924, 19.206], [1.014, 7.178, 14.689], [7.264, 9.757, 17.409], [4.369, 7.648, 20.79], [7.611, 7.306, 9.448], [9.194, 9.207, 12.843], [0.397, 2.685, 15.903], [3.346, 5.575, 13.704], [7.582, 7.567, 15.073], [0.75, 7.804, 16.787], [8.458, 5.846, 19.155], [1.962, 5.766, 17.382], [8.361, 2.613, 14.8], [2.966, 2.14, 11.315], [0.186, 2.189, 11.577], [3.551, 8.274, 16.958], [8.005, 7.626, 17.319], [7.911, 10.367, 11.638], [8.081, 3.166, 12.039], [4.986, 5.725, 13.056]]}, "structure_after_r2SCAN": {"cell_angstrom": [10.5, 10.5, 28.0], "elements": "O O O O Si Si O Si Si Si Si O O Si O O O O Si O O O Si O O O Si Si O Si Si Si Si O O O O Si O O O Si O Si O O O O Si O O O O O O Si Si O Si O O O O O Si O O O O Si O O Hf O O O O O O O O O O O O O O Hf O Hf O Hf O O Hf O O O O O Hf Hf O Hf O O O O O Hf O Hf Hf Hf O Hf O Hf O Hf O O O O O O Hf Hf Hf O Hf O O O Hf Hf Hf O O O O Hf Hf O Li O O Li Ta O O Li O Li Li O O Li Ta O", "tags": "1110011010111111010010010010010001010111011110111000001101001110101001011121111211222112221122121211212122222221122212121212111222121121211211121111111111111111", "positions_angstrom": [[1.606, 2.917, 10.402], [2.983, 6.334, 15.391], [5.787, 1.804, 14.964], [1.158, 9.436, 7.271], [10.282, 9.322, 8.078], [8.683, 7.883, 12.061], [4.185, 1.06, 12.711], [3.871, 9.848, 6.586], [9.725, 1.737, 15.483], [7.702, 5.45, 6.537], [3.868, 0.2, 9.442], [3.899, 6.946, 10.666], [1.274, 5.395, 11.142], [0.133, 5.334, 12.315], [4.071, 8.815, 12.537], [0.617, 5.359, 13.839], [6.388, 6.367, 6.338], [1.937, 8.476, 10.972], [8.786, 3.986, 8.93], [4.925, 8.612, 6.416], [10.259, 4.499, 9.226], [4.45, 1.598, 8.907], [5.206, 7.167, 7.099], [0.759, 0.134, 12.051], [5.641, 7.363, 8.664], [8.546, 9.056, 5.498], [3.078, 7.708, 11.845], [4.771, 2.083, 7.394], [7.656, 3.997, 5.803], [1.275, 4.374, 9.871], [1.164, 9.407, 5.66], [3.706, 4.853, 7.994], [9.131, 0.048, 5.901], [4.828, 4.944, 9.178], [3.899, 6.18, 7.058], [7.902, 3.569, 10.196], [9.299, 10.493, 7.53], [6.481, 5.939, 12.515], [6.274, -0.042, 12.854], [9.51, 7.279, 14.819], [9.624, 7.906, 7.617], [1.292, 9.894, 10.706], [2.373, 6.934, 13.004], [10.59, 9.966, 13.426], [4.956, 10.126, 10.49], [0.422, 7.996, 5.252], [2.489, 0.419, 10.26], [6.476, 6.224, 10.846], [5.167, 6.354, 9.917], [3.931, 3.467, 7.162], [6.352, 2.299, 7.262], [4.395, 0.877, 6.351], [0.125, 0.099, 5.194], [2.744, 9.601, 5.401], [9.691, 6.634, 11.942], [5.697, 1.462, 13.415], [9.46, 7.758, 5.982], [8.128, 8.51, 10.729], [7.792, 2.586, 6.608], [8.871, 6.288, 5.761], [7.6, 4.854, 12.831], [7.366, 7.356, 13.027], [8.838, 1.469, 11.876], [8.246, 1.367, 5.618], [4.842, 10.127, 12.122], [8.867, 2.793, 7.819], [10.228, 0.663, 14.403], [2.251, 5.004, 8.693], [7.91, 5.144, 8.143], [4.339, 7.075, 15.895], [3.472, 9.816, 8.174], [0.12, 9.664, 9.615], [2.017, 2.165, 17.26], [0.446, 5.595, 18.324], [1.678, 9.267, 22.825], [2.944, 3.912, 17.212], [8.628, 9.56, 19.012], [8.444, 3.91, 17.265], [7.26, 5.741, 15.63], [6.92, 5.769, 22.828], [3.325, 9.271, 19.187], [0.739, 2.437, 18.774], [1.992, 7.517, 21.008], [9.736, 9.272, 22.776], [9.732, 5.776, 22.783], [8.867, 1.042, 16.822], [1.143, 9.013, 14.146], [5.773, 0.519, 22.397], [4.523, 4.027, 20.815], [8.365, 5.773, 21.306], [6.307, 2.579, 12.461], [4.635, 7.378, 18.75], [4.522, 0.52, 20.81], [7.248, 4.021, 21.012], [7.143, 5.485, 17.609], [7.247, 0.521, 21.012], [3.226, 5.882, 19.141], [4.478, 5.779, 22.773], [5.026, 6.122, 17.065], [0.821, 0.343, 17.242], [5.777, 4.021, 22.4], [4.608, 0.393, 18.653], [7.247, 7.521, 21.015], [4.37, 4.22, 18.604], [1.996, 0.519, 21.008], [9.775, 0.521, 20.822], [9.734, 2.271, 22.777], [6.921, 9.271, 22.828], [1.993, 4.023, 21.002], [3.11, 9.269, 21.292], [4.48, 9.272, 22.765], [9.983, 0.644, 18.75], [1.961, 9.238, 17.559], [0.53, 0.519, 22.403], [9.774, 4.023, 20.823], [5.772, 7.52, 22.401], [5.546, 7.732, 15.103], [0.531, 4.02, 22.404], [7.616, 9.342, 15.542], [0.528, 7.518, 22.406], [0.602, 9.012, 18.998], [1.677, 5.766, 22.826], [5.808, 9.062, 18.5], [1.677, 2.273, 22.819], [9.936, 3.869, 12.115], [3.683, 2.246, 19.1], [7.111, 2.4, 16.418], [3.113, 5.771, 21.295], [8.363, 9.271, 21.304], [4.48, 2.272, 22.764], [9.808, 3.976, 18.731], [6.921, 2.27, 22.824], [6.312, 0.906, 17.628], [3.308, 0.504, 17.165], [8.365, 2.27, 21.303], [9.984, 7.345, 18.487], [3.112, 2.272, 21.29], [5.941, 3.691, 17.459], [8.706, 2.188, 19.249], [9.775, 7.518, 20.822], [5.88, 5.796, 19.211], [1.109, 7.094, 14.708], [7.393, 9.638, 17.447], [4.522, 7.519, 20.812], [7.623, 7.324, 9.474], [9.277, 9.168, 12.889], [0.501, 2.608, 15.982], [3.407, 5.523, 13.679], [7.694, 7.471, 15.094], [0.858, 7.686, 16.794], [8.596, 5.729, 19.172], [2.1, 5.648, 17.408], [8.465, 2.54, 14.847], [2.916, 2.085, 11.362], [0.183, 2.131, 11.537], [3.664, 8.142, 16.982], [8.147, 7.51, 17.32], [8.007, 10.314, 11.664], [8.117, 3.138, 12.032], [5.034, 5.742, 13.02]]}, "run_times": ["melt and quench of 2 cells with the learned potential PET-MAD, 64 runs (160 atoms): 2,686 to 5,239 s each on 4 vCPUs (AMD EPYC, Intel Xeon).", "r²SCAN relaxation, 127 runs (160 atoms): 99 to 911 s each on 16 vCPUs (AMD EPYC, Intel Xeon).", "HSE06 single point, 3 runs (160 atoms): 622 to 738 s each on 16 vCPUs (Intel Xeon)."]}